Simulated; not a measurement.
{"formula": "TlPd2S3", "space_group": "P-3m1", "property": "band gap", "method": {"name": "HSE06, without phonons or spin–orbit coupling, but for the values that name the coupling", "program": "dft", "known_error": "In our tests on nine compounds of Pd, Pt or Ir without moments, none an oxide, fluoride or chloride, HSE06 missed the measured gap by 0.3 eV on average, either way."}, "notes": ["HSE06's band edges were sought on its k-mesh, at points where the ground state's bands lie at or near their edges, and where its own levels pointed to a narrower gap. So a place that symmetry doesn't fix is usually taken from those bands, and is only rough.", "The change that spin–orbit coupling makes to the gap is from HSE06 made self-consistent with it.", "Coordinates of k are in the reciprocal axes of the conventional cell."], "structure": {"cell": {"a": 7.067, "c": 6.016}, "sites": [["Tl", "2d", "1/3", "2/3", 0.3847], ["Pd", "1a", 0, 0, 0], ["Pd", "3e", 0.5, 0, 0], ["S", "6i", 0.1696, 0.8304, 0.7993]], "relaxed_in": "r²SCAN", "starting_structure": "a calculated one from the Open Quantum Materials Database"}, "values": {"band_gap_eV": 1.09, "gap_type": "indirect, but nearly direct", "valence_top_at": "M", "conduction_bottom_at": "near k = (0, 0.4, 0.09)", "least_direct_gap_eV": 1.11, "least_direct_gap_at": "near k = (0, 0.42, 0.07)", "band_gap_with_spin_orbit_eV": 1.05, "least_direct_gap_with_spin_orbit_eV": 1.06}, "ground_state": {"method": "r²SCAN", "program": "dft", "energy_above_hull_meV_per_atom": 0, "band_gap_eV": 0.72, "band_gap_with_spin_orbit_eV": 0.68, "magnetic_order": "none"}, "notes_on_the_results": {"notes": ["At their nearest, the two edges' k-points lie 0.13 Å⁻¹ apart."]}, "run_times": {"this_property": ["HSE06 single point with band energies, 2 runs (12 atoms): 16 s (18 k-points, bands at 3 k-points) and 36 s (80 k-points, bands at 10 k-points) on 16 vCPUs (Intel Xeon).", "HSE06 single point (12 atoms, 80 k-points): 19 s on 16 vCPUs (Intel Xeon).", "HSE06+SOC single point with band energies (12 atoms, 18 k-points, bands at 3 k-points): 2.3 min on 16 vCPUs (Intel Xeon).", "Together these used 55 vCPU-minutes."]}}